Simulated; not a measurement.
{"formula": "RbEuSb", "space_group": "P4/nmm", "property": "Mössbauer parameters", "of": {"nucleus": "121Sb"}, "method": {"name": "r²SCAN+rVV10", "program": "dft", "known_error": "In our tests its isomer shifts missed 16 measured ones by 0.5 mm/s on average, and its quadrupole couplings missed 83 measured ones of various elements, three of them Sb's, by 10% in the median."}, "notes": ["The parameters are for atoms at rest. Velocities are for the γ ray of 37.13 keV. The coupling is eQVzz, for the ground level's tabulated quadrupole moment Q of −543 mb (Stone, IAEA, INDC(NDS)-0833, 2021).", "The hyperfine field rests on the calculated magnetic order, leaves out its orbital and dipolar parts, and isn't given as a value. At Sb in Pd₂MnSb it was 15% too large (Phys. Rev. C 13, OSTI 7362589).", "The isomer shift is against InSb, from the density at the nucleus by a straight line that is fitted to the measured shifts of 16 sites. In our tests that line put InSb itself at +0.47 mm/s, and not at zero. How well it ranks similar crystals hasn't been tested.", "Spin–orbit coupling is left out, which can move the gradients at and beside Eu and Sb. In our tests it moved some heavy elements' by next to nothing, and Bi's in Bi₂Se₃ by over half.", "The gradients are those of the magnetic state, whose order, uneven filling of the orbitals or slight distortion can give a site a gradient or an asymmetry that the structure's symmetry forbids.", "The remaining notes are on the crystal's structure and ground state.", "r²SCAN can make the volume of a compound of divalent Eu 5% too small.", "r²SCAN puts europium's filled 4f states too high, so the real gap may be much wider than r²SCAN's.", "The ground state's two gaps alone don't show whether spin–orbit coupling has inverted the bands.", "With spin–orbit coupling a gap in r²SCAN+rVV10 is usually too narrow, unless the bands are inverted, so it needn't be nearer the real one than the gap without.", "r²SCAN+rVV10 can choose the wrong magnetic order, or give one to a crystal that really has none."], "caution": "The crystal's structure or ground state is in some doubt; see the notes after the results.", "structure": {"origin_choice": 2, "cell": {"a": 5.469, "c": 8.594}, "sites": [["Rb", "2c", 0.25, 0.25, 0.3689], ["Eu", "2a", 0.75, 0.25, 0], ["Sb", "2c", 0.25, 0.25, 0.7952]], "relaxed_in": "r²SCAN+rVV10", "starting_structure": "a calculated one from the Alexandria database"}, "values": {"sites": {"Sb": {"isomer_shift_mm_per_s": 1.21, "quadrupole_coupling_mm_per_s": -2.29, "Vzz_1e21_V_per_m2": 5.23, "asymmetry": 0, "Vzz_axis": "along c", "contact_hyperfine_field_T": null}}}, "ground_state": {"method": "r²SCAN+rVV10", "program": "dft", "energy_above_hull_meV_per_atom": 20, "magnetic_order": "ferromagnetic", "kind_of_order_is_decided_in_this_method": false}, "notes_on_the_results": {"notes": ["At Sb the calculation gives a contact hyperfine field of −11.8 T, counted as positive along the crystal's net spin moment.", "By Löwdin's projections, Sb's valence shell holds 1.57 s and 4.23 p electrons, of which the p orbital along the axis of Vzz holds 1.39 electrons, and the two across it 1.42 each on average. These counts move charge from anions to cations, so they compare only between sites with like neighbours, and to about 0.03 electron. In our tests an imbalance of under 0.2 electron followed the gradient poorly. In a few test crystals an s electron was worth about −19 mm/s of shift, and a p electron +1.", "The remaining notes are on the crystal's structure and ground state.", "The magnetic order is undecided, since the lowest states are too close to rank with confidence.", "The gap depends on the order: in r²SCAN+rVV10 and on the same k-points, another state, with opposed spins and no net moment, has a gap that is 0.11 eV wider."]}, "run_times": {"this_property": ["r²SCAN+rVV10 single point with electric field gradients (6 atoms, 256 k-points, spin-polarised): 93 s on 4 vCPUs (Intel Xeon).", "r²SCAN+rVV10 single point (6 atoms, 256 k-points, spin-polarised): 2.0 min on 4 vCPUs (Intel Xeon).", "Together these used 14 vCPU-minutes."]}}